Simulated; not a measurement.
{"material": "NbCo₂Ga on 6H-SiC(000-1)", "family": "contacts to silicon carbide", "design": {"semiconductor": "6H-SiC", "face": "(000-1)", "contact": "NbCo2Ga"}, "method": "Our DFT code. The contact is strained by up to 7% to fit the semiconductor's face, in up to eight orientations. For each, the learned potential PET-MAD searches where the two crystals end and how their outer atoms lie. Cells are ranked by its interface energy plus its energy for straining 1 nm of the contact. The lowest four, of those within 0.4 J/m² of the lowest, are relaxed in r²SCAN with PAW at 480 eV. Each alternates semiconductor and contact, with no vacuum and two interfaces, which are searched separately. Unless the face is polar, its barrier is the mean of the two. The electrostatic potential in the semiconductor's middle places the bulk's HSE06 band edges against r²SCAN's Fermi level, and the result is the mean over the cells. A cell's k-mesh is shifted to leave out the zone's centre and its other high-symmetry points, so that r²SCAN's narrow gap holds the Fermi level back less. VASP supplied the edges' small steps from the k-mesh to the true extrema, and the valence edge's rise by spin–orbit coupling.", "check_against_measurements": {"summary": "This method failed its comparison with measurements on such contacts. Against 8 published barriers of cleanly laid or reacted contacts on bare 6H-SiC, it was 0.39 eV off (root mean square), and 0.18 eV too high on average. Seven more, on oxygen-covered 3C-SiC, were 0.71 eV too low. Over all 15, the difference between two contacts was 0.51 eV off, which is worse than the 0.41 eV of predicting none, and had the right sign in only 12 of 23 pairs that differ by 0.2 eV or more. Most compounds, and interface energies, are unchecked. The calculated gaps are 0.11 to 0.14 eV under the measured ones in Hara's thesis (Kyoto University). So these values are this method's, and aren't known to be a real contact's.", "properties": {}}, "no_result": "1 of its 1 cells gave no result, as their electrons didn't reach self-consistency, their distances or energies were impossible, or their runs were lost.", "run_times": ["structure search with the learned potential PET-MAD (177 atoms): 803 s on 16 vCPUs (AMD EPYC)."]}